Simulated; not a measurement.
{"property": "how strain changes a point defect's energies", "host": "fcc Au", "formula": "Au", "defect": "Ti on a site of Au", "symbol": "Ti_Au", "method": "Plane-wave PAW DFT, in a supercell of 108 sites with 6×6×6 k-points, Methfessel–Paxton smearing of 0.2 eV and the defect's own symmetry, at 0 K and without vibrations, dispersion or spin–orbit coupling. It started on that site and was rattled and relaxed, and no other site was searched. PBEsol relaxed the atoms to 0.005 eV/Å without strain, and to 0.01 at each strain of the series. r²SCAN and RPBE each moved the atoms again, without strain. Each method has its own lattice and elastic constants, and its cutoff's middle is 390 eV in PBEsol, 450 eV in r²SCAN and 390 eV in RPBE. Each relaxed cell was searched for lower electronic states of that symmetry. A strained one starts from the unstrained structure and magnetic order, so another form may come lower under strain. Dipoles come from the stress less the perfect supercell's, averaged over the defect's own symmetry.", "known_error": "On about 4×4×4 k-points the main method (PBEsol, or RPBE in Fe, Co and Ni) missed 63 measured volumes of solutes and vacancies in elemental metals by just over 25% of their mean size on average, with every clear sign right, which narrowly fails a mark that was set beforehand. It was worst in iron and for both vacancies that were checked, whose contractions came out about twice the measured ones. No compound was checked. The series' departures from straight lines depend on the k-mesh, and are unsure.", "definitions": "Strain and stress are positive in tension. The conventional cell's a lies along x and its b in the plane of x and y, and tensors are listed as xx, yy, zz, yz, xz and xy. The elastic dipole is minus the formation energy's slope in the strain, with the atoms' chemical potentials fixed. The relaxation volume is that energy's slope in the pressure, where 1 Å³ is 6.24 meV/GPa. It's the crystal's change of volume at a fixed number of sites. An atom's listed neighbours are only its nearest, and may leave out bonds that are over about a tenth longer. Under biaxial strain the crystal is a film on the named plane with a free face, and under uniaxial stress a bar along the named direction with free sides, both by linear elasticity.", "notes": [], "host_crystal": {"space_group": "Fm-3m", "a_b_c_Å": {"PBEsol": [4.083, 4.083, 4.083], "r²SCAN": [4.124, 4.124, 4.124], "RPBE": [4.198, 4.198, 4.198]}, "volume_per_atom_Å3": {"PBEsol": 17.01, "r²SCAN": 17.54, "RPBE": 18.5}, "bulk_modulus_GPa": {"PBEsol": 175, "r²SCAN": 154, "RPBE": 121}, "elastic_constants_in_PBEsol_GPa": {"C11": 193, "C12": 166, "C44": 34}}, "structure_in_PBEsol": {"point_group_within_0.04_Å": "m-3m", "in_words": "One Ti has 12 Au at 2.84 Å, and lies on a site of Au, which in the perfect crystal has 12 neighbours at a mean 2.89 Å.", "nearest_atoms_Å": ["Ti 0.00 0.00 0.00", "Au 2.01 2.01 0.00", "Au 2.01 0.00 2.01", "Au 2.01 0.00 -2.01", "Au -2.01 2.01 0.00", "Au -2.01 -2.01 0.00", "Au 0.00 -2.01 -2.01", "Au -2.01 0.00 2.01", "Au 0.00 2.01 2.01", "Au 0.00 -2.01 2.01", "Au 2.01 -2.01 0.00", "Au -2.01 0.00 -2.01", "Au 0.00 2.01 -2.01"]}, "change_in_the_cell's_moment_μB": {"PBEsol": 0.0, "r²SCAN": 1.3, "RPBE": 0.0}, "guest's_moment_μB": {"PBEsol": 0.0, "r²SCAN": 0.9, "RPBE": 0.0}, "Bader_charges_and_volumes_in_PBEsol": "Ti +1.53 e and 10.1 Å³", "elastic_dipole_eV": {"PBEsol": [-1.5, -1.5, -1.5, 0.0, 0.0, 0.0], "r²SCAN": [-1.1, -1.1, -1.1, 0.0, 0.0, 0.0], "RPBE": [-1.4, -1.4, -1.4, 0.0, 0.0, 0.0]}, "relaxation_volume_Å3": {"PBEsol": -1.3, "r²SCAN": -1.1, "RPBE": -1.9}, "slopes_of_the_formation_energy": {"meV_per_%_of_biaxial_strain": {"(1 1 1)": {"PBEsol": 9, "r²SCAN": 6, "RPBE": 8}}, "meV_per_%_of_strain_under_uniaxial_stress": {"[1 0 0]": {"PBEsol": 1, "r²SCAN": 1, "RPBE": 1}}}, "agreement_of_the_methods": "Each of the defect's volumes and slopes has 3 methods. Of the 2 that aren't close to zero, they agree on every sign, and their range is a median 40% of the largest size.", "series_in_PBEsol": {"hydrostatic_pressure": {"volume_change_%": [-1.5, 0.0, 1.5], "pressure_GPa": [2.75, 0.0, -2.5], "defect": {"change_in_formation_energy_meV": [-23, 0, 21], "mean_distance_from_Ti_to_its_12_nearest_Au_Å": [2.83, 2.843, 2.856]}}, "biaxial_strain_on_(1 1 1)": {"strain_%": [-2.0, -1.0, 0.0, 1.0, 2.0], "stress_GPa": [-4.1, -1.83, 0.0, 1.45, 2.59], "volume_change_per_unit_strain": 0.62, "defect": {"change_in_formation_energy_meV": [-83, -35, 0, -14, -33], "mean_distance_from_Ti_to_its_12_nearest_Au_Å": [2.832, 2.838, 2.843, 2.848, 2.853]}}, "uniaxial_stress_along_[1 0 0]": {"strain_%": [-1.0, 0.0, 1.0], "stress_GPa": [-0.35, 0.0, 0.42], "volume_change_per_unit_strain": 0.07, "defect": {"change_in_formation_energy_meV": [-6, 0, -4], "mean_distance_from_Ti_to_its_12_nearest_Au_Å": [2.843, 2.843, 2.844]}}}, "run_times": ["PBEsol relaxation, in the DFT code (108 atoms): 86 s on 32 vCPUs (Intel Xeon).", "PBEsol relaxation and search for lower states of the perfect supercell, in the DFT code (108 atoms): 96 s on 32 vCPUs (Intel Xeon).", "PBEsol relaxation and search for lower states, in the DFT code (108 atoms): 131 s on 32 vCPUs (AMD EPYC).", "PBEsol relaxations and searches for lower states under strain of the perfect supercell, in the DFT code, 3 runs (108 atoms): 174 to 736 s each on 32 vCPUs (AMD EPYC).", "PBEsol relaxations and searches for lower states under strain, in the DFT code, 3 runs (108 atoms): 372 to 1,177 s each on 32 vCPUs (AMD EPYC, Intel Xeon).", "r²SCAN relaxation and search for lower states of the perfect supercell, in the DFT code (108 atoms): 199 s on 32 vCPUs (AMD EPYC).", "r²SCAN relaxation and search for lower states, in the DFT code (108 atoms): 351 s on 32 vCPUs (AMD EPYC).", "RPBE relaxation and search for lower states of the perfect supercell, in the DFT code (108 atoms): 80 s on 32 vCPUs (AMD EPYC).", "RPBE relaxation and search for lower states, in the DFT code (108 atoms): 282 s on 32 vCPUs (Intel Xeon)."]}